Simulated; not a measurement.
{"formula": "CaYGa4", "space_group": "I-4m2", "property": "plasma frequency and Fermi velocity", "method": {"name": "r²SCAN", "program": "The DFT code and BoltzTraP2 26.3.1", "known_error": "In our tests on 28 metals, its plasma frequencies missed the measured ones by 13% in the median and were mostly too high, most of all in the magnets Fe and FeSn, at 1.7 and 2.6 times the measured."}, "notes": ["BoltzTraP2 interpolated the bands from 161 irreducible k-points. The sums over the Fermi surface are at 300 K, without spin–orbit coupling. The plasma frequency is Drude's, unscreened. All electrons are taken to have one mean free path λ, which isn't calculated. Correlations that make electrons heavier are left out."], "structure": {"cell": {"a": 4.181, "c": 14.811}, "sites": [["Ca", "2a", 0, 0, 0], ["Y", "2c", 0, 0.5, 0.25], ["Ga", "4e", 0, 0, 0.4165], ["Ga", "4f", 0, 0.5, 0.6682]], "relaxed_in": "r²SCAN", "starting_structure": "a calculated one from the Alexandria database"}, "values": {"plasma_frequency_eV": 4.31, "rms_fermi_velocity_1e5_m_per_s": 5.72, "resistivity_times_mean_free_path_1e-16_ohm_m2": 15.7, "lowest_plasma_frequency_eV": 3.82, "highest_plasma_frequency_eV": 4.54, "resistivity_times_mean_free_path_along_best_axis_1e-16_ohm_m2": 14.0, "resistivity_times_mean_free_path_along_worst_axis_1e-16_ohm_m2": 20.7}, "ground_state": {"method": "r²SCAN", "program": "dft", "energy_above_hull_meV_per_atom": 46, "magnetic_order": "none"}, "notes_on_the_results": {"notes": ["The plasma frequency is 4.54 eV in the ab plane and 3.82 along c, with a root mean square of 4.31. On their own k-mesh, these sums have 0.47 states per eV and atom at the Fermi level.", "The resistivity times λ is 14.0 × 10⁻¹⁶ Ω m² in the ab plane and 20.7 along c, with a harmonic mean of 15.7."]}, "run_times": {"this_property": ["r²SCAN single point with band energies, 2 runs (6 atoms, 400 k-points): 15 s (bands at 65 k-points) and 25 s (bands at 161 k-points) on 4 vCPUs (AMD EPYC).", "r²SCAN single point with band energies (6 atoms, 400 k-points, bands at 320 k-points): 12 s on 16 vCPUs (AMD EPYC).", "BoltzTraP2, band interpolation and Boltzmann transport, 2 runs (6 atoms, 4 bands): 4 s (161 irreducible k-points) and 5 s (65 irreducible k-points) on 4 vCPUs (AMD EPYC).", "Together these used 6.5 vCPU-minutes."]}}